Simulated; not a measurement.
{"property": "formation energy and charge levels of a defect in a 2D semiconductor or insulator", "host": "monolayer MoS₂ (2H)", "formula": "MoS2", "defect": "Y on a site of Mo", "symbol": "Y_Mo", "series": ["Atoms on a site of Mo, in monolayer MoS₂, with what is put in changing", "Monolayers with Y on the site of a cation, with the host changing", "Y_Mo in monolayer MoS₂, with the biaxial strain changing"], "method": "Plane-wave PAW DFT in our DFT code, on a free-standing monolayer that repeats only in its plane, with no symmetry and no vibrations. r²SCAN+rVV10 made 65 rough relaxations in a cell of 48 sites at one k-point, from different sites, remade bonds, random moves and net spins, and from the lowest neutral shapes among 120 relaxations in the learned potential PET-MAD and in another. r²SCAN+rVV10 relaxed the lowest few at each charge in the main cell of 108 sites at Γ, and HSE06, which has no dispersion here, relaxed the lowest few of those, and each charge's shape at the next. r²SCAN+rVV10 also tried HSE06's lowest. rev-vdW-DF2 relaxed only r²SCAN+rVV10's lowest, or failing that HSE06's. Each of these three functionals has its own lattice, which is held. Forces were brought under 0.025 eV/Å. The charges from −2 to +2 were tried. The screened hybrid is a single point on HSE06's structure. It is r²SCAN with a share of exact exchange that follows the sheet's calculated screening, from 6% at short range to 100% at long range. Spin–orbit coupling is only in the values that name it, which are single points with any moment along the normal. Each listed charge's lowest state in the main cell was tested by our DFT code's search for lower electronic states. A charged cell is corrected to a lone defect by our own form of the dielectric-slab correction (after Komsa and others, Phys. Rev. X 4, 031044), with r²SCAN+rVV10's static polarisabilities and the far atoms' potentials. VASP 6.6.1 repeated r²SCAN+rVV10's structures as single points.", "lab_check_and_known_error": "This kind missed its lab check for levels, sites and ionisation energies, and passed it for the type of doping. The levels were measured by tunnelling in Mo and W dichalcogenides on substrates, while these sheets are free, and are themselves uncertain by 0.1 to 0.35 eV. With spin–orbit shifts added, HSE06's one-electron levels missed 21 measured depths by 0.30 eV on average (14% of the gap, against a mark of 10%), mostly by being shallower, and ordered 87% of clearly different pairs rightly. Its charge transition levels missed 12 by 0.29 eV (15%), the screened hybrid's by 0.27 (14%), and both ordered only 55% rightly. HSE06 had the measured type of doping in 24 of 26 cases, and the site, shape or spin in 10 of 14, some of them measured on thicker crystals, and two hosts' ionisation energies missed by 3% on average. Before doubtful measurements were set aside those were 25 of 29, 10 of 15 and, for three hosts, 6%. No formation energy was checked against a measurement. In r²SCAN+rVV10, and mostly in Mo and W dichalcogenides, a cell about twice as large moved formation energies and levels by 0.02 eV on average (under 1% of the mean energy or gap), though a shallow carrier's can move by 0.2. In that functional VASP repeated 49 formation energies to 0.02 eV on average (0.7% of their mean size), and 99 levels to under 0.01 eV (0.3% of the gap). In 59 cases from across this kind, a search with three times the starts found an HSE06 state that was over 0.1 eV lower (4% of a typical gap) at 10 of 195 charges, by up to 0.85 eV, though at none in a Mo or W dichalcogenide.", "definitions": "A defect counts as named while its guests stay near their sites and no other atom leaves its own by most of a bond. Other defects of the same atoms, such as swaps, weren't searched in full. Charge transition levels are thermodynamic, between the lowest shapes and spins found at each charge, and include the weakly screened energy of charging a sheet in vacuum. Of the band gaps, only the screened hybrid's and G₀W₀'s have that energy too, so a level just beyond another method's edge (a negative depth) can be inside a free sheet's gap. The screened hybrid's depths can be a few tenths of an eV too large, as its gap is mostly wider than G₀W₀'s and lacks spin–orbit coupling. A substrate or a dielectric would narrow the gap, and make donors and acceptors shallower. A carrier spreads over the cell if its mean weight on the outer half of the atoms is over 60% of that on all. A charge that is only such a carrier isn't counted, and a method that doesn't hold a charge has no value for its levels. A defect that is positive at mid-gap acts as a donor, and one that is negative as an acceptor, while a neutral one may still be a deep trap. There two charges are given where a level lies within 0.1 eV, and a neutral defect's spread carrier counts as given up. The screening length is 2π times the in-plane polarisability. One-electron levels are Kohn–Sham eigenvalues above that method's valence band, aligned by the far atoms with no charge correction. They're among the ten bands on either side of the last filled one, less those that spread over the cell. Without spin or spin–orbit coupling each holds two electrons. HSE06's solid reservoirs have r²SCAN+rVV10's cells, which are scaled to its own minimum unless they hold layers, chains or molecules. In a limit that is rich in one of the host's elements, the monolayer sets the other's, and no further compound is considered. A method in which the monolayer is unstable against its elements has no such limits. Heights count from the bent sheet, and nearest atoms are in Å from the defect's middle, with z along the normal. Moments are Hirshfeld's. A small v is a vacancy.", "notes": ["Y_Mo(+1) has another spin within 0.05 eV in HSE06, so its spin is undecided.", "Y_Mo(0) has opposed moments in HSE06, which favours them, so it may be a broken-symmetry stand-in for the true spin state. Its largest moment is 0.4 μB there, and 0.3 in r²SCAN+rVV10.", "Y_Mo(-1) has opposed moments in HSE06, which favours them, so it may be a broken-symmetry stand-in for the true spin state. Its largest moment is 0.3 μB there, and 0.0 in r²SCAN+rVV10.", "In HSE06 the level to the charge +2 lies well inside the valence band, and isn't listed.", "The charge -3 wasn't tried, and may be stable too."], "host_values": {"lattice_constants_Å": {"HSE06": [3.15], "r²SCAN+rVV10": [3.172], "rev-vdW-DF2": [3.17]}, "bonds_in_HSE06_Å": {"Mo–S": [2.39]}, "band_gap_eV": {"HSE06": 2.22, "screened hybrid": 2.75, "r²SCAN+rVV10": 1.77, "rev-vdW-DF2": 1.73, "r²SCAN+rVV10 with spin–orbit coupling": 1.73, "G₀W₀ from r²SCAN, on HSE06's structure": 2.49}, "valence_band_from_the_vacuum_eV": {"HSE06": -6.38, "screened hybrid": -6.66, "r²SCAN+rVV10": -6.16, "rev-vdW-DF2": -6.16, "r²SCAN+rVV10 with spin–orbit coupling": -6.12}, "static_screening_length_in_r²SCAN+rVV10_Å": 42.2, "formation_energy_eV_per_formula_unit": {"HSE06": -2.92, "r²SCAN+rVV10": -2.78, "rev-vdW-DF2": -2.68}}, "formation_energy_when_neutral_eV": {"from hcp Y and bcc Mo": {"HSE06": 1.39, "r²SCAN+rVV10": 0.93, "rev-vdW-DF2": 1.13, "r²SCAN+rVV10 in VASP": 0.95}, "on the two limits": "They are lower bounds, since a guest's own compounds with the host's elements may form first, which can raise them by several eV.", "Mo-rich, with Y from hcp Y": {"HSE06": 1.39, "r²SCAN+rVV10": 0.93, "rev-vdW-DF2": 1.13}, "S-rich, with Y from hcp Y": {"HSE06": -1.53, "r²SCAN+rVV10": -1.85, "rev-vdW-DF2": -1.55}}, "charge_with_the_Fermi_level_at_mid_gap": {"HSE06": "0 or -1", "screened hybrid": "0 or -1", "r²SCAN+rVV10": "-1", "rev-vdW-DF2": "-1"}, "charges_stable_within_the_gap": {"HSE06": [0, -1, -2], "screened hybrid": [1, 0, -1, -2]}, "charge_transition_levels": [{"transition": "(+1/0)", "from_the_vacuum_eV": {"HSE06": -6.41, "screened hybrid": -6.39, "r²SCAN+rVV10": -6.32, "rev-vdW-DF2": -6.31, "r²SCAN+rVV10 with spin–orbit coupling": -6.32, "r²SCAN+rVV10 in VASP": -6.33}, "above_the_valence_band_eV": {"HSE06": -0.03, "screened hybrid": 0.27, "r²SCAN+rVV10": -0.16, "rev-vdW-DF2": -0.15, "r²SCAN+rVV10 with spin–orbit coupling": -0.2}, "below_the_conduction_band_eV": {"HSE06": 2.25, "screened hybrid": 2.49, "r²SCAN+rVV10": 1.93, "rev-vdW-DF2": 1.88, "r²SCAN+rVV10 with spin–orbit coupling": 1.93}}, {"transition": "(0/-1)", "from_the_vacuum_eV": {"HSE06": -5.36, "screened hybrid": -5.37, "r²SCAN+rVV10": -5.42, "rev-vdW-DF2": -5.51, "r²SCAN+rVV10 with spin–orbit coupling": -5.41, "r²SCAN+rVV10 in VASP": -5.42}, "above_the_valence_band_eV": {"HSE06": 1.01, "screened hybrid": 1.28, "r²SCAN+rVV10": 0.74, "rev-vdW-DF2": 0.65, "r²SCAN+rVV10 with spin–orbit coupling": 0.71}, "below_the_conduction_band_eV": {"HSE06": 1.21, "screened hybrid": 1.47, "r²SCAN+rVV10": 1.02, "rev-vdW-DF2": 1.07, "r²SCAN+rVV10 with spin–orbit coupling": 1.02}}, {"transition": "(-1/-2)", "from_the_vacuum_eV": {"HSE06": -4.33, "screened hybrid": -4.34, "r²SCAN+rVV10": -4.31, "rev-vdW-DF2": -4.33, "r²SCAN+rVV10 with spin–orbit coupling": -4.31, "r²SCAN+rVV10 in VASP": -4.32}, "above_the_valence_band_eV": {"HSE06": 2.04, "screened hybrid": 2.32, "r²SCAN+rVV10": 1.85, "rev-vdW-DF2": 1.83, "r²SCAN+rVV10 with spin–orbit coupling": 1.81}, "below_the_conduction_band_eV": {"HSE06": 0.18, "screened hybrid": 0.44, "r²SCAN+rVV10": -0.08, "rev-vdW-DF2": -0.1, "r²SCAN+rVV10 with spin–orbit coupling": -0.08}}], "agreement_of_the_methods": "HSE06, r²SCAN+rVV10 and rev-vdW-DF2 agree on the sign of the formation energy from the elements, and span 0.46 eV, or 33% of the largest. HSE06, screened hybrid, r²SCAN+rVV10 and rev-vdW-DF2 agree on its charge at mid-gap, though a level lies close to there. From the vacuum, the 4 functionals' (+1/0) levels span 0.10 eV, or 5% of HSE06's gap. From the vacuum, the 4 functionals' (0/-1) levels span 0.15 eV, or 7% of HSE06's gap. From the vacuum, the 4 functionals' (-1/-2) levels span 0.03 eV, or 1% of HSE06's gap.", "states": [{"charge": 1, "method": "HSE06", "net_spin_μB": 2, "structure": "One Y lies on a site of Mo, with 6 S at 2.62 Å and 6 Mo at 3.29 Å.", "largest_moments_μB": ["Mo 0.27", "Mo 0.27", "Mo 0.25", "Mo 0.25", "Mo 0.23", "Mo 0.23", "Y 0.14"], "Bader_charges_e": ["Y +1.81"], "one_electron_levels_in_the_gap_eV": {"HSE06": ["0.58: up, empty, 50% on Mo, 43% on S, 8% on Y", "1.76: up, empty, 73% on Mo, 26% on S", "0.69 (×2): down, empty, 65% on Mo, 29% on S, 6% on Y", "1.15: down, empty, 53% on Mo, 38% on S, 8% on Y"], "r²SCAN+rVV10 with spin–orbit coupling": ["0.22: empty", "0.30 (×2): empty", "0.64: empty", "1.38: empty"]}, "charge_correction_eV": 0.74, "nearest_atoms": ["Y 0.00 0.00 0.00", "S -1.81 -1.04 -1.58", "S -0.01 2.09 -1.58", "S 1.80 -1.04 1.58", "S 1.80 -1.04 -1.58", "S -0.01 2.09 1.58", "S -1.81 -1.04 1.58", "Mo 3.29 -0.06 0.00", "Mo 1.70 -2.82 0.00", "Mo 1.59 2.89 0.00", "Mo -1.71 -2.82 0.00", "Mo -1.59 2.89 0.00", "Mo -3.30 -0.07 0.00"], "next_states_found": [{"higher_by_eV": {"HSE06": 0.0}, "net_spin_μB": 0, "structure": "One Y lies on a site of Mo, with 6 S at 2.60 (×2) and 2.62 (×4) Å and 6 Mo at 3.26 (×2), 3.29 (×2) and 3.32 (×2) Å. Its moments are opposed (a broken-symmetry state), so this isn't a true gap between multiplets."}]}, {"charge": 0, "method": "HSE06", "net_spin_μB": 1, "structure": "One Y lies on a site of Mo, with 6 S at 2.61 Å and 6 Mo at 3.28 (×5) and 3.29 Å.", "largest_moments_μB": ["Mo 0.36", "Mo 0.36", "Mo 0.33", "Mo 0.33", "Mo -0.32", "Mo -0.32", "Y 0.08"], "Bader_charges_e": ["Y +1.80"], "one_electron_levels_in_the_gap_eV": {"HSE06": ["0.14: up, filled, 63% on Mo, 33% on S", "1.06: up, empty, 56% on Mo, 36% on S, 8% on Y", "1.99: up, empty, 72% on Mo, 27% on S", "0.10: down, filled, 67% on Mo, 30% on S", "0.90: down, empty, 64% on Mo, 29% on S, 6% on Y", "1.26: down, empty, 55% on Mo, 37% on S, 8% on Y"], "r²SCAN+rVV10 with spin–orbit coupling": ["0.07: filled", "0.13: filled", "0.43: empty", "0.59: empty", "0.74: empty", "1.56: empty"]}, "nearest_atoms": ["Y 0.00 0.00 0.01", "S -0.02 2.07 -1.59", "S -1.80 -1.02 -1.59", "S 1.79 -1.03 1.60", "S -0.02 2.07 1.60", "S 1.79 -1.03 -1.59", "S -1.80 -1.02 1.60", "Mo -1.61 2.86 0.00", "Mo -3.28 -0.04 0.00", "Mo 1.57 2.87 0.00", "Mo -1.70 -2.80 0.00", "Mo 1.68 -2.81 0.00", "Mo 3.28 -0.05 0.00"], "next_states_found": [{"higher_by_eV": {"HSE06": 0.08}, "net_spin_μB": 3, "structure": "One Y lies on a site of Mo, with 6 S at 2.61 Å and 6 Mo at 3.28 Å."}]}, {"charge": -1, "method": "HSE06", "net_spin_μB": 0, "structure": "One Y lies on a site of Mo, with 6 S at 2.60 Å and 6 Mo at 3.25 (×2) and 3.27 (×4) Å.", "largest_moments_μB": ["Mo -0.33", "Mo 0.33", "Mo 0.20", "Mo -0.19", "Mo -0.14", "Mo 0.13"], "Bader_charges_e": ["Y +1.78"], "one_electron_levels_in_the_gap_eV": {"HSE06": ["0.24: up, filled, 64% on Mo, 32% on S", "0.41: up, filled, 64% on Mo, 30% on S, 6% on Y", "1.21: up, empty, 54% on Mo, 38% on S, 8% on Y", "0.24: down, filled, 64% on Mo, 31% on S", "0.41: down, filled, 64% on Mo, 30% on S, 6% on Y", "1.21: down, empty, 54% on Mo, 38% on S, 8% on Y"], "r²SCAN+rVV10 with spin–orbit coupling": ["0.23 (×2): filled", "0.32 (×2): filled", "0.71 (×2): empty"]}, "charge_correction_eV": 0.77, "nearest_atoms": ["Y 0.00 0.00 0.00", "S 1.79 -1.02 1.59", "S 1.79 -1.02 -1.59", "S -1.79 -1.02 1.59", "S -1.79 -1.02 -1.59", "S 0.00 2.07 -1.59", "S 0.00 2.07 1.59", "Mo 1.65 -2.80 0.00", "Mo -1.65 -2.80 0.00", "Mo 3.27 -0.05 0.00", "Mo -3.27 -0.05 0.00", "Mo -1.59 2.87 0.00", "Mo 1.59 2.87 0.00"], "next_states_found": [{"higher_by_eV": {"HSE06": 0.11}, "net_spin_μB": 2, "structure": "One Y lies on a site of Mo, with 6 S at 2.60 (×4) and 2.62 (×2) Å and 6 Mo at 3.25 (×3) and 3.28 (×3) Å."}]}, {"charge": -2, "method": "HSE06", "net_spin_μB": 1, "structure": "One Y lies on a site of Mo, with 6 S at 2.60 Å and 6 Mo at 3.26 Å.", "largest_moments_μB": ["Mo 0.13", "Mo 0.12", "Mo 0.12", "Mo 0.12", "Mo 0.10", "Mo 0.10", "Y 0.08"], "Bader_charges_e": ["Y +1.76"], "one_electron_levels_in_the_gap_eV": {"HSE06": ["0.39 (×2): up, filled, 64% on Mo, 31% on S, 5% on Y", "0.76: up, filled, 51% on Mo, 41% on S, 8% on Y", "0.64 (×2): down, filled, 63% on Mo, 31% on S, 6% on Y", "1.35: down, empty, 52% on Mo, 41% on S, 7% on Y"], "r²SCAN+rVV10 with spin–orbit coupling": ["0.30: filled", "0.39: filled", "0.49: filled", "0.56: filled", "0.72: filled", "0.98: empty"]}, "charge_correction_eV": 3.08, "nearest_atoms": ["Y 0.00 0.00 0.00", "S 1.77 -1.02 1.60", "S 1.77 -1.02 -1.60", "S -1.78 -1.02 1.60", "S 0.00 2.05 1.60", "S 0.00 2.05 -1.60", "S -1.78 -1.02 -1.60", "Mo 3.25 -0.04 0.00", "Mo 1.66 -2.80 0.00", "Mo 1.59 2.84 0.00", "Mo -1.66 -2.80 0.00", "Mo -1.60 2.84 0.00", "Mo -3.26 -0.04 0.00"]}], "run_times": ["r²SCAN+rVV10 single point in our DFT code (48 atoms): 16 s on 4 vCPUs (AMD EPYC).", "r²SCAN+rVV10 rough relaxations of the search, up to eight in turn, in our DFT code, 16 runs (48 atoms): 56 to 827 s each on 4 vCPUs (AMD EPYC, Intel Xeon).", "relaxations with a learned potential, and not DFT (48 atoms): 7 s on one shared H100.", "relaxations with the learned potential PET-MAD, and not DFT (48 atoms): 73 s on 16 vCPUs (Intel Xeon).", "r²SCAN+rVV10 single point in our DFT code, 7 runs (108 atoms): 25 to 115 s each on 16 vCPUs (AMD EPYC, Intel Xeon).", "r²SCAN+rVV10 relaxation in our DFT code, 8 runs (108 atoms): 45 to 181 s each on 16 vCPUs (AMD EPYC, Intel Xeon).", "HSE06 single point in our DFT code (108 atoms): 13 s on one H200.", "HSE06 relaxation in our DFT code, 6 runs (108 atoms): 14 to 23 s each on one H100.", "HSE06 relaxation in our DFT code, 4 runs (108 atoms): 10 to 17 s each on one H200.", "HSE06 relaxation in our DFT code (108 atoms): 375 s on 16 vCPUs (Intel Xeon).", "HSE06 search for a lower electronic state in our DFT code, 2 runs (108 atoms): 33 to 35 s each on one H100.", "r²SCAN+rVV10 search for a lower electronic state in our DFT code, 6 runs (108 atoms): 194 to 1,773 s each on 16 vCPUs (AMD EPYC, Intel Xeon).", "screened hybrid single point in our DFT code (108 atoms): 22 s on one H200.", "screened hybrid single point with a search for a lower electronic state in our DFT code, 3 runs (108 atoms): 72 to 121 s each on one H100.", "rev-vdW-DF2 single point in our DFT code (108 atoms): 21 s on 16 vCPUs (AMD EPYC).", "rev-vdW-DF2 relaxation with a search for a lower electronic state in our DFT code, 5 runs (108 atoms): 64 to 172 s each on 16 vCPUs (AMD EPYC).", "r²SCAN+rVV10 spin–orbit single point in our DFT code (108 atoms): 10 s on one H200.", "r²SCAN+rVV10 spin–orbit single point with a search for a lower electronic state in our DFT code (108 atoms): 35 s on one H100.", "screened hybrid single point with a search for a lower electronic state in our DFT code, 2 runs (108 atoms): 68 to 78 s each on one H200.", "r²SCAN+rVV10 spin–orbit single point with a search for a lower electronic state in our DFT code, 4 runs (108 atoms): 18 to 87 s each on one H200.", "HSE06 search for a lower electronic state in our DFT code, 3 runs (108 atoms): 1,021 to 1,361 s each on 16 vCPUs (AMD EPYC)."]}